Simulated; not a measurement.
{"step": "H2* → 2 H*", "face": "Ir(111)", "about": "Part of a network of reactions for the thermal atomic layer deposition of Ir on itself. The slab was cut from the crystal at rev-vdW-DF2's lattice (a = 3.859 Å), and is 11.1 Å thick, with its lowest 67% of atoms held. In rev-vdW-DF2's tests of this slab with Cl, CO and an adatom, a finer k-mesh than the energies' moved an energy of adsorption by up to 0.02 eV (1.0%), a wider cell (where the site was the same) by 0.05 eV (2.3%), and more held layers by 0.06 eV (2.9%), where the percentages are of those energies' mean size.", "method": "Plane-wave PAW DFT in our DFT code. rev-vdW-DF2 made the structures and vibrations, from starts that learned potentials proposed, and r²SCAN+rVV10, optB88-vdW and RPBE are single points on those structures. optB88-vdW is close kin to rev-vdW-DF2, so their agreement shows little, and RPBE has no dispersion, so it binds large fragments too weakly. A star marks what is adsorbed. Each fragment is alone in its cell on a clean face, where a film that grows is crowded and rough. Energies are electronic, with no zero-point energy unless they say so. The slab is Ir96, with its lowest 64 atoms held, in a cell of 1.03 nm² by 27.5 Å, with a dipole correction. Its k-mesh is 2×2 shifted for structures and 3×3 shifted for energies, which are extrapolated from a Gaussian smearing of 0.2 eV. Each energy had a search for lower electronic states. rev-vdW-DF2's also tested for a magnet, and the other methods have spin only where it found one. Wavenumbers are with the slab held still, so by the reduced mass the stretch of a bond to one of its atoms is too low, by up to about half where that atom is much the lighter. Reactants and products are each at their lowest found, and apart, from runs that aren't among those timed here. For a metal complex that any cycle doses, a whole silane, H2, O2, O3 and N2O, that is only among the forms in which it lands from the gas. Free molecules and solids were relaxed in rev-vdW-DF2 too, in cells and meshes of their own, and each method has one cutoff for them and the slab. Atoms count as bonded within 1.22 times the sum of their covalent radii plus 0.1 Å, and hollows of different stacking aren't told apart.", "search": "The learned potential PET-MAD began 18 scans and 40 guesses with the bonds half made, and refined the lowest, which it also tried at 24 other places. DFT tried 1 of the lowest paths, and a lower one may exist. Moves between sites and conformers are taken to be faster than the step. One calculator jumped between all these structures, which is the likely cause of any warning on its trajectory's energy.", "known_errors": ["Against 15 barriers of small molecules on Ru, Rh, Ir and NiAl, derived from measurements (three are those of functionals that match molecular beams, one of them RPBE), the mean absolute error was 0.41 eV (46% of the mean size) in rev-vdW-DF2, 0.50 (55%) in r²SCAN+rVV10, 0.35 (39%) in optB88-vdW and 0.16 (18%) in RPBE. On average rev-vdW-DF2 put the 7 from the gas 0.56 eV (77%) too low, the 5 splittings on the surface 0.29 eV (31%) too low and the 3 recombinations 0.28 eV (22%) too high. In rev-vdW-DF2, 29 differences between them of over 0.2 eV (0.87 on average) were 58% off, and 86% had the right sign. So rev-vdW-DF2 missed our pass mark (0.2 eV and 25%, with differences under 50% off and 85% right in sign). RPBE met it. Trends between faces are barely tested. No measured case had a halogen, a precursor or a large ligand, or was on Mo or a silicide.", "A random 162 steps were searched again on PET-MAD alone, about three times as hard and from another seed. In rev-vdW-DF2 its top was over 0.1 eV lower (about 14% of a typical barrier) in 24, and that much higher in 11. Only 10 of the lower ones were converged saddles that lead to the products, and those were at most 0.5 eV lower.", "As a test of the program alone, VASP made r²SCAN+rVV10 single points on the same structures for 1099 steps of smaller fragments without spin. Its barriers differed from our DFT code's by a mean 0.004 eV (0.6% of their mean size), and by at most 0.03."], "outcome": "The top is a saddle that was converged on DFT's forces, with a negative curvature along its mode. DFT relaxations from its two sides gave the structures before and after it. Those could stop at 0.05 eV/Å, so either may be a shelf and no true minimum. The saddle's mode hardly changes the reacting H–H distance, so it's mainly another motion, such as a turn, a slide or an approach to the slab.", "top_above_the_reactants_eV": {"rev-vdW-DF2": 0.06, "r²SCAN+rVV10": 0.0, "optB88-vdW": 0.07, "RPBE": 0.16, "range": "0.16 eV, of values near zero (0.07 eV without RPBE)"}, "top_above_the_free_molecule_eV": {"rev-vdW-DF2": 0.01, "r²SCAN+rVV10": -0.06, "optB88-vdW": 0.01, "RPBE": 0.18, "range": "0.24 eV, of values near zero (0.07 eV without RPBE)", "signs": "differ, but only by RPBE's"}, "reaction_energy_eV": {"rev-vdW-DF2": -0.96, "r²SCAN+rVV10": -1.18, "optB88-vdW": -0.88, "RPBE": -0.77, "range": "0.41 eV, 43% of their mean size (0.30 eV without RPBE)", "signs": "agree"}, "rates": {"about": "By transition-state theory, at kT/h over the highest in free energy of the top and the two sides, with no tunnelling, diffusion or count of equivalent paths. Where two fragments meet, a constant is per site, and is to be multiplied by both coverages. The adsorbate's atoms vibrate harmonically on a rigid slab, with imaginary modes and those under 50 cm⁻¹ raised to that, which understates the entropy of what is loosely bound.", "°C": [200, 300, 400], "forward": {"rev-vdW-DF2_zero_point_change_to_the_top_eV": 0.01, "rev-vdW-DF2_prefactor_over_the_top_at_300_°C_per_s": "2.3e+11", "log10_rate_constant_per_s": {"rev-vdW-DF2": [10.7, 10.8, 10.9], "r²SCAN+rVV10": [11.3, 11.3, 11.3], "optB88-vdW": [10.6, 10.7, 10.8], "RPBE": [9.6, 9.9, 10.1], "range": [1.7, 1.4, 1.2], "range_without_RPBE": [0.7, 0.6, 0.5]}}, "backward": {"rev-vdW-DF2_zero_point_change_to_the_top_eV": -0.06, "rev-vdW-DF2_prefactor_over_the_top_at_300_°C_per_s": "2.1e+14", "log10_rate_constant_per_s": {"rev-vdW-DF2": [4.0, 6.0, 7.3], "r²SCAN+rVV10": [2.2, 4.4, 6.0], "optB88-vdW": [4.7, 6.5, 7.8], "RPBE": [4.9, 6.7, 7.9], "range": [2.7, 2.3, 1.9], "range_without_RPBE": [2.5, 2.1, 1.8]}}, "from_the_gas": {"about": "Of an ideal gas that is trapped at every collision, and then either leaves or takes this step, on 15 sites a nm².", "collisions_per_site_and_s_at_10_Pa": [57000.0, 52000.0, 48000.0], "log10_chance_per_collision": {"rev-vdW-DF2": [-0.5, -0.4, -0.3], "r²SCAN+rVV10": [-0.2, -0.2, -0.1], "optB88-vdW": [-0.5, -0.4, -0.3], "RPBE": [-2.2, -1.7, -1.4], "range": [2.0, 1.5, 1.3], "range_without_RPBE": [0.3, 0.2, 0.2]}}}, "in_rev-vdW-DF2": {"apart": {"H2*": "no bond to the slab", "H*": "H to 1 Ir"}, "along_the_path": {"before": {"eV_against_the_top_on_the_structures_mesh": -0.05, "parting_H1–H2_Å": 0.75, "bonded": "no bond to the slab"}, "top": {"eV_against_the_top_on_the_structures_mesh": 0.0, "parting_H1–H2_Å": 0.76, "bonded": "no bond to the slab"}, "after": {"eV_against_the_top_on_the_structures_mesh": -0.84, "parting_H1–H2_Å": 1.98, "bonded": "H to 2 Ir; H to 1 Ir"}}, "at_the_top": {"bonds_to_the_slab_Å": "none, and the nearest contact is 2.48 Å", "own_bonds_Å": {"H1–H2": 0.76}, "bader_charge_e": 0.01, "bader_charges_e": {"H1": 0.01, "H2": 0.0}, "work_function_eV": {"clean": 5.75, "with_it": 5.57}, "largest_move_of_a_slab_atom_Å": 0.03, "wavenumbers_cm-1": "268i 129i 175 219 268 4088", "structure_Å": "H1 0.00 0.00 2.59; H2 -0.45 -0.61 2.46"}}, "doubts": ["Some of these results are doubtful; see the notes after them."], "notes_on_the_results": {"doubts": ["The top has a second imaginary mode, of 129i cm⁻¹, so a lower structure may lie near."]}, "run_times": ["a search for a fragment's poses with the learned potential PET-MAD (98 atoms): 132 s on 16 vCPUs (AMD EPYC).", "a search for a step's saddles with the learned potential PET-MAD (98 atoms): 1,114 s on 16 vCPUs (AMD EPYC).", "rev-vdW-DF2 search for a saddle and its ends in our DFT code, with the learned potential PET-MAD choosing the steps (98 atoms): 2,328 s on 16 vCPUs (AMD EPYC).", "rev-vdW-DF2 relaxation of a slab in our DFT code (96 atoms): 58 s on 16 vCPUs (AMD EPYC).", "rev-vdW-DF2 single point on a slab in our DFT code, with a search for lower electronic states, 3 runs (96 to 98 atoms): 30 to 457 s each on 16 vCPUs (AMD EPYC).", "r²SCAN+rVV10 single point on a slab in our DFT code, with a search for lower electronic states, 2 runs (96 to 98 atoms): 170 to 206 s each on 16 vCPUs (AMD EPYC).", "optB88-vdW single point on a slab in our DFT code, with a search for lower electronic states, 2 runs (96 to 98 atoms): 52 to 62 s each on 16 vCPUs (AMD EPYC).", "RPBE single point on a slab in our DFT code, with a search for lower electronic states, 2 runs (96 to 98 atoms): 39 to 44 s each on 16 vCPUs (AMD EPYC).", "rev-vdW-DF2 force constants of an adsorbate by finite differences in our DFT code (98 atoms): 223 s on 16 vCPUs (AMD EPYC)."]}